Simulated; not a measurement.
{"formula": "Cu5O2(SeO3)2Cl2", "space_group": "P2_1/c", "property": "magnetic ground state among collinear orders", "method": {"name": "r²SCAN", "program": "dft", "known_error": "On insulators without a U in our tests, it told rightly whether a magnet has a net moment or is an antiferromagnet in 124 of 135, missed measured ordered moments by 0.4 μB on average, and gave an order to 9 of 22 that really have none. Its competing phases and elements may have used any of our builds. Put on one zero, their energies agreed within 0.13 meV per atom in nine of ten, but about one magnetic run in fifty ended in another state."}, "notes": ["The moments are spins alone, and a site's is that within a sphere whose radius is about 0.4 of its atom's shortest bond.", "A label such as Cu1 counts that element's sites, in the structure's order."], "caution": "Some of these results are doubtful; see the notes after them.", "structure": {"cell": {"a": 6.054, "b": 13.732, "c": 5.609, "beta": 95.55}, "sites": [["Cu", "2a", 0, 0, 0], ["Cu", "4e", 0.0714, 0.1883, 0.4512], ["Cu", "4e", 0.2401, 0.5035, 0.0099], ["Se", "4e", 0.4376, 0.1346, 0.101], ["Cl", "4e", 0.1682, 0.6746, 0.7655], ["O", "4e", 0.0045, 0.5609, 0.1803], ["O", "4e", 0.2514, 0.2214, 0.186], ["O", "4e", 0.275, 0.0576, 0.9272], ["O", "4e", 0.4742, 0.0722, 0.3685]], "relaxed_in": "r²SCAN", "starting_structure": "a measured one from the Crystallography Open Database"}, "values": {"magnetic_order": "antiferromagnetic", "kind_of_order_is_decided_in_this_method": true, "net_moment_μB_per_formula_unit": 0.0, "site_moments_μB": {"Cu1": [0.58, -0.58], "Cu2": [0.62, -0.62], "Cu3": [0.63, -0.63], "Cl": [0.07, -0.07], "O1": [0.25, -0.25], "O2": [0.09, -0.09], "O3": [0.05, -0.05]}, "list_of_orders": [{"order": "the ground state's order (spins opposed in none of the Cu2–Cu3 pairs at 2.85 Å, all of the Cu1–Cu3 pairs at 3.09 Å, all of the Cu3–Cu3 pairs at 3.15 Å, none of the Cu2–Cu2 pairs at 3.26 Å, all of the Cu1–Cu2 pairs at 3.60 Å and none of the Cu2–Cu3 pairs at 5.20 Å)", "energy_meV_per_magnetic_atom": -15.0}, {"order": "spins opposed in none of the Cu2–Cu3 pairs at 2.85 Å, all of the Cu1–Cu3 pairs at 3.09 Å, all of the Cu3–Cu3 pairs at 3.15 Å, all of the Cu2–Cu2 pairs at 3.26 Å, all of the Cu1–Cu2 pairs at 3.60 Å and all of the Cu2–Cu3 pairs at 5.20 Å", "energy_meV_per_magnetic_atom": -14.2}, {"order": "spins opposed in none of the Cu2–Cu3 pairs at 2.85 Å, none of the Cu1–Cu3 pairs at 3.09 Å, all of the Cu3–Cu3 pairs at 3.15 Å, none of the Cu2–Cu2 pairs at 3.26 Å, none of the Cu1–Cu2 pairs at 3.60 Å and none of the Cu2–Cu3 pairs at 5.20 Å", "energy_meV_per_magnetic_atom": -8.8}, {"order": "parallel spins", "energy_meV_per_magnetic_atom": 0}]}, "ground_state": {"method": "r²SCAN", "program": "dft", "energy_above_hull_meV_per_atom": 0}, "notes_on_the_results": {"notes": ["By their coarse meshes of k-points, the list's energies can be several meV off.", "Spins are parallel out to 2.90 Å, and opposed in all of the Cu1–Cu3 pairs at 3.08 Å and in all of the Cu3–Cu3 pairs at 3.16 Å. The pairs that Cl bridges at over 140° are Cu–Cl–Cu at 5.22 Å (155°), all parallel.", "This is the lowest state found from 83 collinear starts. The list's distances and energies, per Cu, are from rougher runs with fewer k-points, on the structure relaxed from parallel spins. With the two compared states relaxed and with the full k-points, this state lies 17.5 meV per Cu below parallel spins. The list leaves out further states, from −8.8 up.", "Without a U, the gap in r²SCAN of a compound with moments on an open d shell can be several times too narrow."]}}